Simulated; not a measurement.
{"formula": "LaRh2Sb", "space_group": "Pnma", "property": "relaxed structure and formation energy", "method": {"name": "r²SCAN", "program": "dft", "known_error": "On compounds other than oxides and halides in our tests, it missed measured formation enthalpies by 0.06 eV per atom and volumes by 1.6% on average. Its competing phases and elements may have used any of our builds. Put on one zero, their energies agreed within 0.13 meV per atom in nine of ten, but about one magnetic run in fifty ended in another state."}, "notes": ["A learned potential took the relaxation's first steps, and DFT finished it. No distortion of lower symmetry was looked for, except any that an order of spins or orbitals brings, so the crystal may be unstable against one.", "The values with spin–orbit coupling rest on a further run, with no atom moved. All the others leave it out.", "The hull is built from a list of measured and predicted phases of these elements, in the same method. Most of those were relaxed by a learned potential and then loosely by DFT, which in a few left the potential's cell as it was.", "In our tests the cohesive energies of 22 transition metals missed by 0.4 eV per atom on average, and a compound carries its elements' errors in proportion.", "The states at the Fermi level are averaged over about 0.1 eV.", "The formation energy is relative to double hcp La, fcc Rh and rhombohedral Sb."], "values": {"formation_energy_eV_per_atom": -0.863, "energy_above_hull_meV_per_atom": 5, "cohesive_energy_eV_per_atom": 5.2, "band_gap_eV": 0.0, "states_at_fermi_level_per_eV_per_atom": 0.49, "unenhanced_sommerfeld_coefficient_mJ_per_K2_per_mol_of_atoms": 1.15, "density_g_per_cm3": 9.18, "volume_Å3_per_atom": 21.1, "magnetic_order": "none", "formation_energy_with_spin_orbit_eV_per_atom": -0.859, "band_gap_with_spin_orbit_eV": 0.0, "states_at_fermi_level_with_spin_orbit_per_eV_per_atom": 0.49, "dimensions_of_bonding": 3, "is_polar": false, "nearest_neighbours_Å": {"Rh–Sb": 2.63, "La–Rh": 3.0}, "neighbours": {"La": "8 Rh (6 at 3.00 to 3.18 and 2 at 3.61 Å) and 3 Sb (1 at 3.33, 1 at 3.34 and 1 at 3.43 Å) [2 more Sb at 3.66 Å]", "Rh": "3 Sb (1 at 2.63, 1 at 2.64 and 1 at 2.72 Å), 2 Rh at 2.78 and 2.91 Å and 4 La (3 at 3.00 to 3.18 and 1 at 3.61 Å) [2 more Rh at 3.44 Å]", "Sb": "6 Rh (2 at 2.63, 2 at 2.64 and 2 at 2.72 Å) and 3 La (1 at 3.33, 1 at 3.34 and 1 at 3.43 Å) [2 more La at 3.66 Å]"}, "lowest_mixture_of_other_formulas": [{"formula": "LaRh3Sb2", "space_group": "C2/m", "share_of_atoms": 0.5, "formation_energy_eV_per_atom": -0.821, "structure_is_from": "Alexandria"}, {"formula": "LaRh2", "space_group": "Fd-3m", "share_of_atoms": 0.25, "formation_energy_eV_per_atom": -0.731, "structure_is_from": "the Materials Project"}, {"formula": "LaRhSb", "space_group": "Pnma", "share_of_atoms": 0.25, "formation_energy_eV_per_atom": -1.1, "structure_is_from": "the Materials Project"}], "energy_above_that_mixture_meV_per_atom": 5}, "structure": {"cell": {"a": 7.89, "b": 6.917, "c": 6.185}, "sites": [["La", "4c", 0.0347, 0.25, 0.1715], ["Rh", "8d", 0.1655, 0.0488, 0.5878], ["Sb", "4c", 0.3764, 0.25, 0.8299]], "relaxed_in": "r²SCAN", "before_relaxation": {"source": "a calculated one from the Alexandria database", "space_group": "Pnma", "cell": {"a": 7.86, "b": 7.007, "c": 6.187}, "sites": [["La", "4c", 0.0334, 0.25, 0.1686], ["Rh", "8d", 0.1698, 0.0482, 0.5853], ["Sb", "4c", 0.3797, 0.25, 0.8307]]}}, "notes_on_the_results": {"notes": ["Learned potentials relaxed some other structures of this formula and put them higher, and DFT didn't calculate them. The nearest is in space group Fm-3m, and is estimated to lie about 235 meV per atom higher.", "The relaxed crystal is itself among the listed phases, one from Alexandria.", "No lower state came from starting with parallel spins."]}, "run_times": {"relaxation_and_ground_state": ["The learned potential PET-MAD, first guess at the structure, which DFT may not use (16 atoms): 21 s on 4 vCPUs (AMD EPYC).", "r²SCAN single point, 2 runs (16 atoms): 12 s (96 k-points, light settings) and 19 s (36 k-points, spin-polarised) on 4 vCPUs (AMD EPYC).", "r²SCAN single point, 3 runs (16 atoms): from 10 s (96 k-points, spin-polarised, light settings) to 15 s (280 k-points) on 16 vCPUs (AMD EPYC), summing to 37 s.", "r²SCAN relaxation (16 atoms, 120 k-points, 7 steps): 22 s on 16 vCPUs (AMD EPYC).", "r²SCAN single point with band energies (16 atoms, 150 k-points, bands at 142 k-points): 28 s on 16 vCPUs (AMD EPYC).", "r²SCAN single point with density of states (16 atoms, 64 k-points, 512-point k-mesh for the density of states): 18 s on 16 vCPUs (AMD EPYC).", "r²SCAN+SOC single point with density of states (16 atoms, 64 k-points, 512-point k-mesh for the density of states): 71 s on 16 vCPUs (AMD EPYC).", "Together these used 50 vCPU-minutes."]}}